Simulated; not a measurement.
{"formula": "Na2HgMnBr6", "space_group": "R3", "property": "relaxed structure and formation energy", "method": {"name": "r²SCAN+U+rVV10 (U = 1.7 eV on Mn)", "program": "dft", "known_error": "On oxides and halides with a U in our tests, it missed measured formation enthalpies by 0.03 eV per atom and volumes by 2% on average. Its competing phases and elements may have used any of our builds. Put on one zero, their energies agreed within 0.13 meV per atom in nine of ten, but about one magnetic run in fifty ended in another state."}, "notes": ["A learned potential took the relaxation's first steps, and DFT finished it. No distortion of lower symmetry was looked for, except any that an order of spins or orbitals brings, so the crystal may be unstable against one.", "The values with spin–orbit coupling rest on a further run, with no atom moved and the spins started along c. All the others leave it out.", "The hull is built from a list of measured and predicted phases of these elements, in the same method. Most of those were relaxed by a learned potential and then loosely by DFT, which in a few left the potential's cell as it was.", "The energies of the metals with a U, and of O₂, F₂ and Cl₂, each have a shift that is fitted to measured formation enthalpies.", "A label such as Na1 counts that element's sites, in the structure's order.", "The formation energy is relative to bcc Na, solid Hg, Mn's fitted energy and solid Br₂.", "Our list of phases has no other structure of this formula, so none was compared.", "Its gap is called direct or indirect in the zone of the magnetic cell, which is twice as large as the crystal's primitive cell and folds its bands.", "In our tests on five chlorides and bromides, the gap in r²SCAN with a U was up to 1.5 eV too narrow.", "r²SCAN+U+rVV10 can choose the wrong magnetic order, or give one to a crystal that really has none."], "structure": {"cell": {"a": 7.139, "c": 18.875}, "sites": [["Na", "3a", 0, 0, 0], ["Na", "3a", 0, 0, 0.4939], ["Hg", "3a", 0, 0, 0.1995], ["Mn", "3a", 0, 0, 0.6954], ["Br", "9b", -0.0018, 0.3686, 0.4343], ["Br", "9b", 0.0431, 0.6866, 0.2702]], "relaxed_in": "r²SCAN+U+rVV10 (U = 1.7 eV on Mn)", "before_relaxation": {"source": "a calculated one from the Alexandria database", "space_group": "R3", "cell": {"a": 7.278, "c": 19.14}, "sites": [["Na", "3a", 0, 0, 0], ["Na", "3a", 0, 0, 0.4934], ["Hg", "3a", 0, 0, 0.2021], ["Mn", "3a", 0, 0, 0.6977], ["Br", "9b", 0.0027, 0.3782, 0.4354], ["Br", "9b", 0.0522, 0.6926, 0.2733]]}}, "values": {"formation_energy_eV_per_atom": -1.214, "energy_above_hull_meV_per_atom": 47, "band_gap_eV": 1.76, "gap_is_direct": true, "least_direct_gap_eV": 1.76, "density_g_per_cm3": 4.67, "volume_Å3_per_atom": 27.77, "magnetic_order": "antiferromagnetic", "kind_of_order_is_decided_in_this_method": true, "net_moment_μB_per_formula_unit": 0.0, "formation_energy_with_spin_orbit_eV_per_atom": -1.208, "band_gap_with_spin_orbit_eV": 1.74, "dimensions_of_bonding": 3, "is_polar": true, "nearest_neighbours_Å": {"Mn–Br": 2.65, "Hg–Br": 2.75, "Na–Br": 2.87}, "neighbours": {"Na1": "6 Br (3 at 2.87 and 3 at 2.95 Å) [NaBr₆ octahedron, angles 80 to 104°]", "Na2": "6 Br (3 at 2.87 and 3 at 2.98 Å) [NaBr₆ octahedron, angles 77 to 106°]", "Hg": "6 Br (3 at 2.75 and 3 at 2.92 Å) [HgBr₆ octahedron, angles 84 to 98°]", "Mn": "6 Br (3 at 2.65 and 3 at 2.76 Å) [MnBr₆ octahedron, angles 85 to 96°]", "Br1": "1 Mn at 2.65 Å, 2 Na at 2.87 and 2.95 Å and 1 Hg at 2.92 Å", "Br2": "1 Hg at 2.75 Å, 1 Mn at 2.76 Å and 2 Na at 2.87 and 2.98 Å"}, "shortest_distances_of_other_pairs_Å": {"Na–Hg": 3.77, "Na–Mn": 3.8}, "lowest_mixture_of_other_formulas": [{"formula": "NaBr", "space_group": "Fm-3m", "share_of_atoms": 0.4, "formation_energy_eV_per_atom": -1.8, "structure_is_from": "the Materials Project"}, {"formula": "HgBr2", "space_group": "Cmc2_1", "share_of_atoms": 0.3, "formation_energy_eV_per_atom": -0.542, "structure_is_from": "the Materials Project"}, {"formula": "MnBr2", "space_group": "P-3m1", "share_of_atoms": 0.3, "formation_energy_eV_per_atom": -1.259, "structure_is_from": "the Materials Project"}], "energy_above_that_mixture_meV_per_atom": 47}, "notes_on_the_results": {"notes": ["Through its 6 Br, Na1 shares a face with 1 Hg, edges with 3 Mn, and corners with 6 Na (Na–Br–Na 123 to 128°) and 3 Hg. Through its 6 Br, Na2 shares a face with 1 Mn, edges with 3 Hg, and corners with 6 Na (Na–Br–Na 123 to 128°) and 3 Mn. Through its 6 Br, Hg shares a face with 1 Na, edges with 3 Na, and corners with 3 Na and 6 Mn. Through its 6 Br, Mn shares a face with 1 Na, edges with 3 Na, and corners with 3 Na and 6 Hg.", "Occupations of the d shells' natural orbitals, out of 1 for each spin, with U = 1.7 eV on Mn: Mn, majority 1.00 × 3, 0.99 × 2 and minority 0.10 × 2, 0.03, 0.02 × 2."]}, "run_times": {"relaxation_and_ground_state": ["The learned potential PET-OMat, first guess at the structure, which DFT may not use (10 atoms): 12 s on 4 vCPUs (Intel Xeon).", "r²SCAN+U+rVV10 single point, 3 runs (10 atoms, spin-polarised): from 9 s (50 k-points, light settings) to 17 s (50 k-points) on 4 vCPUs (Intel Xeon), summing to 40 s.", "r²SCAN+U+rVV10 single point, 6 runs (spin-polarised): from 9 s (20 atoms, 25 k-points, light settings) to 34 s (20 atoms, 100 k-points) on 16 vCPUs (Intel Xeon), summing to 95 s.", "r²SCAN+U+rVV10 relaxation (10 atoms, 50 k-points, spin-polarised, 5 steps): 15 s on 16 vCPUs (Intel Xeon).", "r²SCAN+U+rVV10 single point with band energies, 3 runs (20 atoms, spin-polarised): from 15 s (12 k-points, bands at 11 k-points) to 57 s (100 k-points, bands at 72 k-points) on 16 vCPUs, summing to 1.9 min.", "r²SCAN+U+rVV10+SOC single point with band energies (20 atoms, 12 k-points, bands at 11 k-points): 38 s on 16 vCPUs (Intel Xeon).", "Together these used 74 vCPU-minutes."]}}